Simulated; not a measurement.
{"formula": "Ca2RhIr3", "space_group": "R-3m", "property": "a calculation that gave no result", "of": {"calculation": "magnetocrystalline anisotropy", "settings": {"functional": "r2SCAN", "self-consistent": false}}, "method": {"name": "magnetocrystalline anisotropy, for the crystal as relaxed in r²SCAN", "program": "dft"}, "caution": "The crystal's structure or ground state is in some doubt; see the notes after the results.", "structure": {"cell": {"a": 5.279, "c": 13.226}, "sites": [["Ca", "6c", 0, 0, 0.3759], ["Rh", "3a", 0, 0, 0], ["Ir", "9d", 0.5, 0, 0.5]], "relaxed_in": "r²SCAN", "starting_structure": "a calculated one from the Alexandria database"}, "ground_state": {"method": "r²SCAN", "program": "dft", "energy_above_hull_meV_per_atom": 8, "magnetic_order": "antiferromagnetic", "kind_of_order_is_decided_in_this_method": false}, "notes_on_the_results": {"notes": ["The anisotropy is not settled, since the spins' response to spin–orbit coupling could not be solved.", "The remaining notes are on the crystal's structure and ground state.", "The magnetic order is undecided, since the lowest states are too close to rank with confidence. DFT often gives a metal weak moments that the real one lacks, so this one's may not be real.", "Spin–orbit coupling takes the ground state's density of states at the Fermi level from 0.72 to 0.88 per eV per atom. So large a change may come from a sharp peak, and is then unreliable.", "The moments vanish in a run with spin–orbit coupling, so the magnetic order that is given may exist only without it."]}, "run_times": {"this_calculation": ["r²SCAN single point with force-theorem magnetic anisotropy, stopped by an error (12 atoms, 196 k-points, spin-polarised): 27 s on 16 vCPUs (AMD EPYC)."]}}